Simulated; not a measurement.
{"film": "amorphous In–Ga–Zn oxide (In:Ga:Zn = 2:1:2)", "defect": "an oxygen vacancy", "method": "Plane-wave PAW DFT in VASP 6.6.1, with the potentials In_d, Ga_d_GW, Zn, O and H, at 450 eV, in a periodic amorphous cell of about 72 metal atoms, made self-consistent at the one k-point (¼, ¼, ¼). Each run begins with a rough one in PBEsol, which in a charged cell gives a BRMIX warning, as it starts from neutral atoms. Every run is a single point at a structure that r²SCAN relaxed in our DFT code, in a cell that a learned potential had quenched. A defect's structure is a minimum from a search about one site. It needn't be the lowest there, nor its charge the stable one. The cell has one defect for about 100 O, and a uniform background cancels any charge. Its O are matched to the perfect film's by the least movement, which also names any vacant site, and a distance from the defect is from the nearest of that site and its H. r²SCAN and LAK are meta-GGAs, and HSE06 is a screened hybrid. A quadrupole coupling, as NMR sees it, is C_Q = eQV_zz/h, where V_zz is the largest principal value in size of the electric field gradient at the nucleus, with the atoms at rest and no spin. η is that tensor's asymmetry, from 0 to 1, and near 1 the sign of C_Q means little. Q is 2.85783 for ²H, −25.58 for ¹⁷O, 772 for ¹¹⁵In, 107 for ⁷¹Ga and 122 for ⁶⁷Zn, in mb (Pyykkö, Mol. Phys. 116, 1328, 2018), the last good to 8%. The cores are frozen, so their polarisation is left out. The atoms described are any H, any hydroxyl's O, the nearest metal to any H on metal and, where electrons are trapped, the nearby metal or pair of metals whose spheres gain most s electrons in r²SCAN. Beside an H, those must also match the metals that hold the electrons in our DFT code. If that leaves no O or no metal, the most changed one is added, which is that within 4 Å whose 1s level the defect moves most, up or down. In, Ga and Zn count as bonded to O within 2.65, 2.35 and 2.5 Å, and to H within 2.45, 2.2 and 2.25, and H to O within 1.3.", "film's_making": "The film is modelled by 7 cubic, periodic and stoichiometric cells of 161 atoms, with no surface and no hydrogen of their own. A learned potential cooled each from a melt, at 10 K/ps from 1,900 to 700 K, at no pressure. 1 more of this film's cells was dropped for beginning to crystallise. r²SCAN relaxed the cells to zero pressure, though a cube keeps a shear stress of about 1 GPa, and aged them: it put a vacancy (neutral, and +2) or a proton at each O, or a hydride beside each metal atom, relaxed, undid that and relaxed again, and kept any form that was over 0.04 eV lower with no O–O or metal–metal bond. A wider search can still find lower ones. A sputtered or ALD film isn't made so, and its structure may differ.", "known_errors": "Against PySCF's r²SCAN with all electrons in 11 small molecules, the gradients at In, Ga and Zn were on average 10 to 12% too small with the usual potentials, and 2 to 4% with semicore ones, which free the next s and p shells. With either they were about 4% too small at O, and 3% too large at H. In four cells of amorphous InGaZnO₄, semicore potentials raised In's by 10%, Ga's by 9% and Zn's by 4%. No value here is corrected for that. In five defects' cells with the usual potentials, a cutoff of 600 eV or four k-points moved an element's in r²SCAN by under 1% on average. No larger cell was tried, and no second code has repeated a film.", "lab_check": "Against seven measured couplings of Zn, Ga and O in crystalline oxides and hydroxides, r²SCAN's median miss was 20%, which misses our bar of 15%, LAK's 20% and HSE06's 18%. r²SCAN's were 20 to 26% too small at three Ga, 43% at the one Zn, and up to 17% too large at three O. With semicore potentials, which we tried afterwards, its median miss was 18%. We found none at In or H, or in a film.", "series": "Quadrupole couplings: oxygen vacancies in amorphous In–Ga–Zn oxide (In:Ga:Zn = 2:1:2)", "cell": {"name": "cell 7, site 159", "atoms_with_no_defect": "In28 Ga14 Zn28 O91", "side_Å": 12.69, "film's_density_g/cm³": 6.03}, "charge": "0", "metals_about_the_vacant_site_in_the_perfect_film": "In2GaZn", "atoms_within_4_Å_of_the_defect_or_described_below,_by_their_numbers_in_this_cell,_xyz_in_Å": "the vacant site: 0.00 0.00 0.00; Zn 69: 0.43 -0.86 -1.14; Ga 34: -0.96 -0.85 0.91; In 14: 0.85 2.51 -0.14; O 108: 0.42 1.92 1.81; In 1: 1.83 0.09 2.01; O 98: -2.47 0.31 1.15; O 111: 2.52 1.19 0.36; O 86: 0.07 -0.98 2.64; O 101: 2.08 -0.51 -2.04; O 109: -1.74 -2.61 0.68; Zn 63: -1.52 2.08 1.97; O 140: 0.20 -2.68 -1.89; O 131: 0.17 2.60 -2.05; O 78: -1.84 2.80 0.05; O 74: 3.04 -1.35 1.19; In 4: 3.61 -0.41 -0.67; O 126: -0.40 0.28 -3.73", "nuclei": [{"nucleus": "¹⁷O of atom 126", "is": "the most changed O within 4 Å", "neighbours_(and_how_many_O_each_metal_has)": "Ga at 1.87 Å (4 O), In at 2.08 Å (5 O), In at 2.19 Å (6 O)", "from_the_defect_Å": 3.76, "in_the_perfect_film": "Ga at 1.91 Å (5 O), In at 2.13 Å (5 O), Zn at 2.17 Å (4 O), In at 2.30 Å (6 O)", "moved_from_there_Å": 0.16, "in_the_perfect_film_in_r²SCAN": {"C_Q_MHz": 2.82, "η": 0.04}, "C_Q_MHz": {"r²SCAN": 3.85, "LAK": 3.56, "HSE06": 4.03}, "η": {"r²SCAN": 0.32, "LAK": 0.32, "HSE06": 0.32}}, {"nucleus": "⁶⁷Zn of atom 69", "is": "a metal with a share of the trapped electrons", "neighbours": "O at 1.91 and 1.97 Å; nearest metal Ga at 2.49 Å", "from_the_defect_Å": 1.5, "in_the_perfect_film": "O at 1.90, 1.94, 1.95 and 2.17 Å; nearest metal In at 2.99 Å", "moved_from_there_Å": 0.65, "s_electrons_gained_in_r²SCAN": 0.12, "in_the_perfect_film_in_r²SCAN": {"C_Q_MHz": 20.8, "η": 0.63}, "C_Q_MHz": {"r²SCAN": 43.5, "LAK": 44.2, "HSE06": 44.3}, "η": {"r²SCAN": 0.51, "LAK": 0.52, "HSE06": 0.55}}, {"nucleus": "⁷¹Ga of atom 34", "is": "a metal with a share of the trapped electrons", "neighbours": "O at 1.92, 1.94 and 2.01 Å; nearest metal Zn at 2.49 Å", "from_the_defect_Å": 1.58, "in_the_perfect_film": "O at 1.85, 1.85, 1.87 and 1.92 Å; nearest metal Zn at 3.05 Å", "moved_from_there_Å": 0.32, "s_electrons_gained_in_r²SCAN": 0.1, "in_the_perfect_film_in_r²SCAN": {"C_Q_MHz": 9.0, "η": 0.56}, "C_Q_MHz": {"r²SCAN": -14.8, "LAK": -16.1, "HSE06": -15.7}, "η": {"r²SCAN": 0.6, "LAK": 0.56, "HSE06": 0.58}}], "other_atoms_within_4_Å": {"columns": "the atom (and its neighbours), its distance from the defect in Å, C_Q in MHz in the perfect film in r²SCAN, the same here in r²SCAN, LAK and HSE06, and η here in r²SCAN", "rows": ["In 14 (5 O, was 6 O) 2.66 -333 -330 -328 -351 0.41", "O 108 (In2Zn2) 2.67 1.36 -1.56 -1.46 -1.68 0.96", "In 1 (5 O, was 6 O) 2.72 232 -238 -235 -250 0.83", "O 98 (InGaZn2) 2.74 -4.03 -4.21 -4.02 -4.41 0.25", "O 111 (In3Ga) 2.81 1.03 -1.16 -1.16 -1.15 0.68", "O 86 (In2GaZn) 2.82 -2.44 -2.52 -2.47 -2.51 0.68", "O 101 (In2Zn) 2.96 5.05 5.93 5.56 6.19 0.48", "O 109 (In3Ga, was In2Ga) 3.21 4.59 3.13 2.92 3.32 0.39", "Zn 63 (5 O) 3.24 -8.3 -5.5 -5.6 -5.6 0.81", "O 140 (InGaZn) 3.28 4.26 -4.25 -4.03 -4.43 0.93", "O 131 (In2Zn, was In2GaZn) 3.31 -3.37 -3.55 -3.35 -3.71 0.67", "O 78 (In2Zn, was In3Zn) 3.35 4.80 5.07 4.61 5.37 0.37", "O 74 (In3) 3.53 4.02 3.95 3.57 4.23 0.24", "In 4 (5 O) 3.70 187 205 201 216 0.79"]}, "run_times": ["r²SCAN ground state, with core levels and field gradients, in VASP, 2 runs (160 to 161 atoms): 626 to 686 s each on 16 vCPUs (AMD EPYC).", "LAK ground state, with core levels and field gradients, in VASP (160 atoms): 777 s on 16 vCPUs (AMD EPYC).", "HSE06 ground state, with core levels and field gradients, in VASP (160 atoms): 2,239 s on 16 vCPUs (AMD EPYC)."]}